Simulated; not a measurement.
{"formula": "C12H9ClFNO3", "space_group": "P-1", "property": "spin–orbit splittings at the band edges", "method": {"name": "r²SCAN with spin–orbit coupling", "program": "dft", "known_error": "In our tests on 11 semiconductors with no atom heavier than tellurium, r²SCAN's split-off energies were typically 5% under the measured ones (in Carrier and Wei, arXiv:cond-mat/0403409), while its gaps are usually too narrow, and its spin splittings have had only one test against measurement (Sakano et al., arXiv:1205.3005)."}, "notes": ["The bands, and so the gap, were made self-consistent with spin–orbit coupling, with no atom moved.", "The crystal has an inversion, which with time reversal keeps every level twofold, so no band's spins are split.", "Coordinates of k are in the reciprocal axes of the conventional cell.", "The remaining notes are on the crystal's structure and ground state.", "In a crystal of molecules, the gap in r²SCAN+rVV10 was typically 35 to 45% narrower than by G₀W₀ in our tests."], "structure": {"cell": {"a": 6.921, "b": 8.728, "c": 9.313, "alpha": 70.31, "beta": 77.01, "gamma": 82.69}, "sites": [["C", "2i", 0.1298, 0.1492, 0.315], ["C", "2i", 0.1572, 0.2082, 0.0369], ["C", "2i", 0.1743, 0.2303, 0.7636], ["C", "2i", 0.1956, 0.3019, 0.8823], ["C", "2i", 0.2168, 0.4211, 0.1223], ["C", "2i", 0.2457, 0.4676, 0.8394], ["C", "2i", 0.226, 0.4795, 0.2432], ["C", "2i", 0.2556, 0.5248, 0.9669], ["C", "2i", 0.2783, 0.6372, 0.2081], ["C", "2i", 0.3046, 0.6853, 0.9343], ["C", "2i", 0.3189, 0.0886, 0.3792], ["C", "2i", 0.3186, 0.7391, 0.0535], ["H", "2i", 0.025, 0.2125, 0.3858], ["H", "2i", 0.0553, 0.0482, 0.3112], ["H", "2i", 0.1123, 0.0846, 0.0701], ["H", "2i", 0.1953, 0.4047, 0.3638], ["H", "2i", 0.2468, 0.4382, 0.6215], ["H", "2i", 0.2811, 0.0011, 0.4956], ["H", "2i", 0.3317, 0.7653, 0.8152], ["H", "2i", 0.3921, 0.1865, 0.3903], ["H", "2i", 0.4227, 0.0276, 0.306], ["O", "2i", 0.1256, 0.0916, 0.7942], ["O", "2i", 0.2101, 0.3302, 0.618], ["O", "2i", 0.2783, 0.5607, 0.7009], ["N", "2i", 0.1679, 0.2619, 0.1534], ["Cl", "2i", 0.2979, 0.7094, 0.3534], ["F", "2i", 0.3736, 0.8894, 0.0239]], "relaxed_in": "r²SCAN+rVV10", "starting_structure": "a measured one from the Crystallography Open Database"}, "values": {"r²SCAN_gap_without_the_coupling_eV": 2.79, "r²SCAN_gap_with_the_coupling_eV": 2.79, "valence_top_at": "near k = (0.5, 0.08, 0.08)", "conduction_bottom_at": "zone-boundary point k = (0, 0.5, 0)", "valence_spin_splitting_meV": 0, "valence_spin_splitting_coefficient_α_eV_Å": 0, "conduction_spin_splitting_meV": 0, "conduction_spin_splitting_coefficient_α_eV_Å": 0}, "ground_state": {"method": "r²SCAN+rVV10", "program": "dft", "energy_above_hull_meV_per_atom": 247, "magnetic_order": "none"}, "notes_on_the_results": {"notes": ["Without the coupling, neither edge is a threefold level that lies clear of the other bands, so no split-off energy is given.", "The remaining notes are on the crystal's structure and ground state.", "Its volume ends 8% smaller than in the measured structure from which it began. The calculation leaves out thermal and zero-point expansion."]}, "run_times": {"this_property": ["r²SCAN single point, 2 runs (54 atoms): 11 s (24 k-points) and 18 s (96 k-points) on 16 vCPUs.", "r²SCAN single point with band energies, 2 runs (54 atoms, 24 k-points): 14 s (bands at 37 k-points) and 21 s (bands at 85 k-points) on 16 vCPUs (AMD EPYC).", "r²SCAN+SOC single point with band energies (54 atoms, 24 k-points, with a search for the band edges over many further k-points): 27 s on 16 vCPUs (AMD EPYC).", "Together these used 24 vCPU-minutes."]}}